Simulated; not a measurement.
{"formula": "AgRuO4", "space_group": "I4_1/a", "property": "surface energy and work function", "of": {"face": "(0 0 1)", "termination": "2 O, with AgRu at 0.94 Å beneath it as cut", "pattern": "2 of 2 that end so"}, "method": {"name": "r²SCAN on a slab", "program": "dft", "known_error": "In our r²SCAN tests on four faces of Fe and Ni, work functions were 0.25 to 1.0 eV too low, and Fe's mean surface energy matched measurement; other magnets' are untested."}, "notes": ["The slab was started in the crystal's magnetic order, and no other was tried at the face.", "The surface stress is rough: in our test on one face of a metal, it went from 0.8 to 1.9 N/m with the mesh and the thickness.", "The cut breaks 15.2 Ag–O (2.52 to 2.53 Å) bonds per nm², for the two new faces together.", "The slab is bare and stoichiometric. A learned potential (PET-OMat) chose its cut and starting positions, from which r²SCAN relaxed it. A reconstruction may have been missed, and no other thickness was tried.", "The remaining notes are on the crystal's structure and ground state.", "Without a U, r²SCAN can turn an insulating oxide or halide with moments into a metal.", "r²SCAN can give a metal moments that are too large, or that the real one lacks, and can choose the wrong order."], "caution": "Some of these results are doubtful; see the notes after them.", "values": {"surface_energy_J_per_m2": 0.27, "work_function_eV": 5.9, "tensile_surface_stress_averaged_over_directions_N_per_m": 0.7, "outer_atoms_move_out_from_slab_middle_A": {"O": 0.08}}, "structure": {"origin_choice": 2, "cell": {"a": 5.134, "c": 11.762}, "sites": [["Ag", "4a", 0, 0.25, 0.125], ["Ru", "4b", 0, 0.25, 0.625], ["O", "16f", 0.1514, 0.0077, 0.7047]], "relaxed_in": "r²SCAN", "starting_structure": "a calculated one from the Materials Project", "slab": {"atoms": 48, "thickness_A": 11.8, "surface_cell": {"a": 7.26, "b": 7.26, "gamma": 90.0}}}, "ground_state": {"method": "r²SCAN", "program": "dft", "energy_above_hull_meV_per_atom": 15, "magnetic_order": "antiferromagnetic"}, "notes_on_the_results": {"notes": ["The atoms of so soft a crystal can stay where the learned potential left them, with forces under the limit, so the outer atoms' moves are unsure.", "Another cut of this face gives 0.27 J/m².", "The remaining notes are on the crystal's structure and ground state.", "In its magnetic order, a distortion strains the crystal by up to 0.3%, which is averaged out in the structure that is given."]}, "run_times": {"this_property": ["The learned potential PET-OMat, first guess at the structure, which DFT may not use (24 atoms): 13 s on 4 vCPUs (Intel Xeon).", "The learned potential PET-OMat, screening and relaxations of candidate slabs, 4 runs: from 2.9 min (at most 96 atoms, 1 face) to 12 min (at most 96 atoms, 6 faces) on 16 vCPUs, summing to 28 min.", "r²SCAN relaxation in a fixed cell, 5 runs (spin-polarised, cell with vacuum): from 90 s (48 atoms, 25 k-points, 6 steps) to 15 min (72 atoms, 24 k-points, 18 steps) on 16 vCPUs, summing to 38 min.", "r²SCAN single point, 8 runs (spin-polarised): from 88 s (24 atoms, 672 k-points) to 8.2 min (96 atoms, 36 k-points, cell with vacuum) on 16 vCPUs, summing to 32 min.", "Together these used 26 vCPU-hours.", "These runs were for 5 cuts of its faces together."]}}